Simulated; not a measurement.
{"formula": "CsRbZrO3", "space_group": "C2/c", "property": "band gap", "method": {"name": "HSE06, without phonons or spin–orbit coupling, but for the values that name the coupling", "program": "dft", "known_error": "In our tests on crystals other than halides to which it gave 4 to 6 eV, HSE06 missed 14 measured band gaps by 0.4 eV on average, nearly always too narrow, and 28 edges of absorption by as much, either way."}, "structure": {"cell": {"a": 6.682, "b": 12.991, "c": 5.969, "beta": 96.25}, "sites": [["Cs", "4e", 0, 0.2511, 0.25], ["Rb", "4e", 0, 0.5865, 0.25], ["Zr", "4e", 0, 0.9506, 0.25], ["O", "4e", 0, 0.802, 0.25], ["O", "8f", 0.1946, 0.0196, 0.4977]], "relaxed_in": "r²SCAN", "starting_structure": "a calculated one from the Alexandria database"}, "values": {"band_gap_eV": 4.94, "gap_type": "direct", "valence_top_at": "Γ", "conduction_bottom_at": "Γ", "least_direct_gap_eV": 4.94, "band_gap_with_spin_orbit_eV": 4.94}, "ground_state": {"method": "r²SCAN", "program": "dft", "energy_above_hull_meV_per_atom": 11, "band_gap_eV": 4.1, "magnetic_order": "none"}, "notes_on_the_results": {"notes": ["Spin–orbit coupling doesn't change the gap in r²SCAN on this structure, and so is taken not to change HSE06's."]}, "run_times": {"this_property": ["HSE06 single point with band energies (12 atoms, 24 k-points, bands at 3 k-points): 9 s on 16 vCPUs (AMD EPYC).", "r²SCAN+SOC single point with band energies (12 atoms, 36 k-points, with a search for the band edges over many further k-points): 18 s on 16 vCPUs (Intel Xeon).", "Together these used 7.2 vCPU-minutes.", "Of these, the runs added for a study of the band edges with spin–orbit coupling (methods run: r²SCAN+SOC) used 4.8 vCPU-minutes.", "A calculation may also rest on runs that weren't added for it."]}}